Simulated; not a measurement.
{"formula": "Cs2CoI4", "space_group": "Pnma", "property": "infrared spectrum", "method": {"name": "r²SCAN+U+rVV10 (U = 2.3 eV on Co), from the harmonic vibrations at Γ and the Born charges, with those charges from Berry phases, and with the electronic permittivity in HSE06", "program": "dft", "known_error": "In our tests of r²SCAN on 200 measured infrared and Raman lines of 41 crystals, half of the frequencies were within 1.6% and nine in ten within 7%, soft ones worst, but no intensity was compared with a measurement; none of those tests was on a magnet."}, "notes": ["In our tests HSE06's electronic permittivity was 5% below the measured one in MnO, and 7 to 25% below PBEsol+U's in four oxides.", "By symmetry, the optical modes are 13Ag + 8B1g + 13B2g + 8B3g, seen in Raman spectra alone; 12B1u + 7B2u + 12B3u, seen in infrared spectra alone; and 8Au, seen in neither.", "Only a few kinds of bond are examined in naming a mode's motion, so it may also stretch others.", "The magnetic order has less symmetry than the atoms, and the modes are averaged over its domains, so any splitting that it causes is left out.", "The lines are at their harmonic, transverse frequencies. Stability away from Γ wasn't calculated. Intensities are areas, averaged over directions and for a mole of the formula as it's written. A relative one has the largest as 100, and is null where symmetry forbids the line. Brackets give the direction of the field that is absorbed. Only the main shares of the kinetic energy are given.", "The values leave out spin–orbit coupling.", "The remaining notes are on the crystal's structure and ground state.", "In our tests on five chlorides and bromides, the gap in r²SCAN with a U was up to 1.5 eV too narrow.", "With spin–orbit coupling a gap in r²SCAN+U+rVV10 is usually too narrow, so it needn't be nearer the real one than the gap without.", "r²SCAN+U+rVV10 can choose the wrong magnetic order, or give one to a crystal that really has none."], "caution": "Some of these results are doubtful; see the notes after them.", "structure": {"cell": {"a": 10.806, "b": 8.198, "c": 14.219}, "sites": [["Cs", "4c", 0.0242, 0.25, 0.1634], ["Cs", "4c", 0.3681, 0.25, 0.8989], ["Co", "4c", 0.2644, 0.25, 0.5774], ["I", "4c", 0.1859, 0.25, 0.4043], ["I", "4c", 0.5038, 0.25, 0.6051], ["I", "8d", 0.1702, 0.5079, 0.6541]], "relaxed_in": "r²SCAN+U+rVV10 (U = 2.3 eV on Co)", "starting_structure": "a calculated one from the Materials Project"}, "values": {"infrared_active_lines": 31, "strongest_line_cm-1": 210, "its_intensity_km_per_mol": 71.8, "total_intensity_km_per_mol": 323, "highest_polar_longitudinal_frequency_cm-1": 219, "lines": [{"frequency_cm-1": 9, "symmetry": "B3g", "relative_intensity": null, "raman_active": true, "kinetic_energy": "I 96%", "motion": "turns CoI₄ groups"}, {"frequency_cm-1": 12, "symmetry": "Ag", "relative_intensity": null, "raman_active": true, "kinetic_energy": "I 66%, Cs 31%"}, {"frequency_cm-1": 13, "symmetry": "B1g", "relative_intensity": null, "raman_active": true, "kinetic_energy": "I 90%"}, {"frequency_cm-1": 15, "symmetry": "B2u (∥ b)", "relative_intensity": 3, "raman_active": false, "kinetic_energy": "I 92%", "motion": "turns CoI₄ groups"}, {"frequency_cm-1": 16, "symmetry": "B1u (∥ c)", "relative_intensity": 4, "raman_active": false, "kinetic_energy": "I 59%, Cs 35%", "motion": "shifts CoI₄ groups"}, {"frequency_cm-1": 18, "symmetry": "B2g", "relative_intensity": null, "raman_active": true, "kinetic_energy": "Cs 50%, I 48%"}, {"frequency_cm-1": 19, "symmetry": "Au", "relative_intensity": null, "raman_active": false, "kinetic_energy": "I 70%, Cs 25%", "motion": "shifts CoI₄ groups"}, {"frequency_cm-1": 21, "symmetry": "B3u (∥ a)", "relative_intensity": 2, "raman_active": false, "kinetic_energy": "Cs 74%, I 26%"}, {"frequency_cm-1": 22, "symmetry": "Au", "relative_intensity": null, "raman_active": false, "kinetic_energy": "I 81%, Cs 17%", "motion": "turns CoI₄ groups"}, {"frequency_cm-1": 24, "symmetry": "Ag", "relative_intensity": null, "raman_active": true, "kinetic_energy": "Cs 85%"}, {"frequency_cm-1": 25, "symmetry": "B1u (∥ c)", "relative_intensity": 13, "raman_active": false, "kinetic_energy": "Cs 78%, I 21%"}, {"frequency_cm-1": 26, "symmetry": "B1g", "relative_intensity": null, "raman_active": true, "kinetic_energy": "Cs 57%, I 41%"}, {"frequency_cm-1": 26, "symmetry": "B3g", "relative_intensity": null, "raman_active": true, "kinetic_energy": "I 74%, Cs 23%"}, {"frequency_cm-1": 29, "symmetry": "Au", "relative_intensity": null, "raman_active": false, "kinetic_energy": "I 66%, Cs 34%", "motion": "turns CoI₄ groups"}, {"frequency_cm-1": 29, "symmetry": "B3g", "relative_intensity": null, "raman_active": true, "kinetic_energy": "I 57%, Cs 39%"}, {"frequency_cm-1": 30, "symmetry": "Ag", "relative_intensity": null, "raman_active": true, "kinetic_energy": "I 73%, Cs 18%", "motion": "shifts CoI₄ groups"}, {"frequency_cm-1": 32, "symmetry": "B2g", "relative_intensity": null, "raman_active": true, "kinetic_energy": "Cs 74%, I 24%"}, {"frequency_cm-1": 32, "symmetry": "B1g", "relative_intensity": null, "raman_active": true, "kinetic_energy": "I 59%, Cs 39%"}, {"frequency_cm-1": 32, "symmetry": "B3u (∥ a)", "relative_intensity": 0, "raman_active": false, "kinetic_energy": "I 55%, Cs 44%"}, {"frequency_cm-1": 33, "symmetry": "Au", "relative_intensity": null, "raman_active": false, "kinetic_energy": "Cs 54%, I 46%"}, {"frequency_cm-1": 34, "symmetry": "B2u (∥ b)", "relative_intensity": 10, "raman_active": false, "kinetic_energy": "I 75%, Cs 25%", "motion": "turns CoI₄ groups"}, {"frequency_cm-1": 36, "symmetry": "B3g", "relative_intensity": null, "raman_active": true, "kinetic_energy": "Cs 55%, I 45%"}, {"frequency_cm-1": 37, "symmetry": "B2g", "relative_intensity": null, "raman_active": true, "kinetic_energy": "I 81%", "motion": "shifts CoI₄ groups"}, {"frequency_cm-1": 38, "symmetry": "B2u (∥ b)", "relative_intensity": 13, "raman_active": false, "kinetic_energy": "Cs 71%, I 29%"}, {"frequency_cm-1": 39, "symmetry": "B3g", "relative_intensity": null, "raman_active": true, "kinetic_energy": "Cs 56%, I 40%"}, {"frequency_cm-1": 40, "symmetry": "Ag", "relative_intensity": null, "raman_active": true, "kinetic_energy": "I 65%, Cs 35%"}, {"frequency_cm-1": 40, "symmetry": "B1g", "relative_intensity": null, "raman_active": true, "kinetic_energy": "I 95%", "motion": "turns CoI₄ groups"}, {"frequency_cm-1": 40, "symmetry": "B1u (∥ c)", "relative_intensity": 5, "raman_active": false, "kinetic_energy": "I 83%, Cs 16%", "motion": "turns CoI₄ groups"}, {"frequency_cm-1": 42, "symmetry": "Ag", "relative_intensity": null, "raman_active": true, "kinetic_energy": "I 54%, Cs 39%"}, {"frequency_cm-1": 42, "symmetry": "B2g", "relative_intensity": null, "raman_active": true, "kinetic_energy": "I 56%, Cs 36%"}, {"frequency_cm-1": 43, "symmetry": "B2u (∥ b)", "relative_intensity": 11, "raman_active": false, "kinetic_energy": "I 57%, Cs 40%"}, {"frequency_cm-1": 44, "symmetry": "B3u (∥ a)", "relative_intensity": 3, "raman_active": false, "kinetic_energy": "I 61%, Cs 35%"}, {"frequency_cm-1": 44, "symmetry": "Au", "relative_intensity": null, "raman_active": false, "kinetic_energy": "I 52%, Cs 47%"}, {"frequency_cm-1": 46, "symmetry": "B2g", "relative_intensity": null, "raman_active": true, "kinetic_energy": "I 72%, Cs 27%", "motion": "bends CoI₄ groups"}, {"frequency_cm-1": 46, "symmetry": "B1g", "relative_intensity": null, "raman_active": true, "kinetic_energy": "Cs 72%, I 27%"}, {"frequency_cm-1": 49, "symmetry": "B3u (∥ a)", "relative_intensity": 1, "raman_active": false, "kinetic_energy": "I 72%, Cs 20%"}, {"frequency_cm-1": 52, "symmetry": "B1u (∥ c)", "relative_intensity": 7, "raman_active": false, "kinetic_energy": "Cs 56%, I 44%"}, {"frequency_cm-1": 53, "symmetry": "Ag", "relative_intensity": null, "raman_active": true, "kinetic_energy": "Cs 55%, I 41%"}, {"frequency_cm-1": 54, "symmetry": "B3u (∥ a)", "relative_intensity": 11, "raman_active": false, "kinetic_energy": "Cs 60%, I 38%"}, {"frequency_cm-1": 56, "symmetry": "B2g", "relative_intensity": null, "raman_active": true, "kinetic_energy": "Cs 67%, I 30%"}, {"frequency_cm-1": 56, "symmetry": "Au", "relative_intensity": null, "raman_active": false, "kinetic_energy": "I 82%"}, {"frequency_cm-1": 57, "symmetry": "B2u (∥ b)", "relative_intensity": 15, "raman_active": false, "kinetic_energy": "I 79%, Cs 21%"}, {"frequency_cm-1": 58, "symmetry": "B1g", "relative_intensity": null, "raman_active": true, "kinetic_energy": "I 81%, Cs 19%", "motion": "bends CoI₄ groups"}, {"frequency_cm-1": 59, "symmetry": "B1u (∥ c)", "relative_intensity": 0, "raman_active": false, "kinetic_energy": "I 48%, Cs 39%"}, {"frequency_cm-1": 61, "symmetry": "Ag", "relative_intensity": null, "raman_active": true, "kinetic_energy": "Cs 47%, I 45%"}, {"frequency_cm-1": 61, "symmetry": "B3g", "relative_intensity": null, "raman_active": true, "kinetic_energy": "I 82%, Cs 17%", "motion": "bends CoI₄ groups"}, {"frequency_cm-1": 62, "symmetry": "B3u (∥ a)", "relative_intensity": 12, "raman_active": false, "kinetic_energy": "I 63%, Cs 27%", "motion": "bends CoI₄ groups"}, {"frequency_cm-1": 63, "symmetry": "B1u (∥ c)", "relative_intensity": 6, "raman_active": false, "kinetic_energy": "Cs 51%, I 49%"}, {"frequency_cm-1": 65, "symmetry": "B2g", "relative_intensity": null, "raman_active": true, "kinetic_energy": "I 50%, Cs 44%"}, {"frequency_cm-1": 66, "symmetry": "B3u (∥ a)", "relative_intensity": 7, "raman_active": false, "kinetic_energy": "I 52%, Cs 39%"}, {"frequency_cm-1": 67, "symmetry": "B1g", "relative_intensity": null, "raman_active": true, "kinetic_energy": "I 83%", "motion": "bends CoI₄ groups"}, {"frequency_cm-1": 67, "symmetry": "B1u (∥ c)", "relative_intensity": 14, "raman_active": false, "kinetic_energy": "I 73%, Cs 23%", "motion": "bends CoI₄ groups"}, {"frequency_cm-1": 67, "symmetry": "B2g", "relative_intensity": null, "raman_active": true, "kinetic_energy": "I 69%, Cs 26%", "motion": "bends CoI₄ groups"}, {"frequency_cm-1": 69, "symmetry": "B2u (∥ b)", "relative_intensity": 0, "raman_active": false, "kinetic_energy": "I 83%", "motion": "bends CoI₄ groups"}, {"frequency_cm-1": 69, "symmetry": "B3g", "relative_intensity": null, "raman_active": true, "kinetic_energy": "I 83%", "motion": "bends CoI₄ groups"}, {"frequency_cm-1": 70, "symmetry": "Au", "relative_intensity": null, "raman_active": false, "kinetic_energy": "I 81%", "motion": "bends CoI₄ groups"}, {"frequency_cm-1": 71, "symmetry": "Ag", "relative_intensity": null, "raman_active": true, "kinetic_energy": "I 69%, Cs 25%", "motion": "bends CoI₄ groups"}, {"frequency_cm-1": 71, "symmetry": "B1u (∥ c)", "relative_intensity": 5, "raman_active": false, "kinetic_energy": "I 58%, Cs 28%", "motion": "bends CoI₄ groups"}, {"frequency_cm-1": 72, "symmetry": "B2g", "relative_intensity": null, "raman_active": true, "kinetic_energy": "I 68%, Cs 25%", "motion": "bends CoI₄ groups"}, {"frequency_cm-1": 74, "symmetry": "Ag", "relative_intensity": null, "raman_active": true, "kinetic_energy": "I 53%, Cs 42%"}, {"frequency_cm-1": 74, "symmetry": "B3u (∥ a)", "relative_intensity": 6, "raman_active": false, "kinetic_energy": "I 58%, Cs 38%", "motion": "bends CoI₄ groups"}, {"frequency_cm-1": 78, "symmetry": "Ag", "relative_intensity": null, "raman_active": true, "kinetic_energy": "I 72%, Cs 23%", "motion": "bends CoI₄ groups"}, {"frequency_cm-1": 80, "symmetry": "B2g", "relative_intensity": null, "raman_active": true, "kinetic_energy": "I 54%, Cs 41%"}, {"frequency_cm-1": 81, "symmetry": "B1u (∥ c)", "relative_intensity": 0, "raman_active": false, "kinetic_energy": "I 57%, Cs 39%"}, {"frequency_cm-1": 82, "symmetry": "B3u (∥ a)", "relative_intensity": 20, "raman_active": false, "kinetic_energy": "I 63%, Cs 30%", "motion": "bends CoI₄ groups"}, {"frequency_cm-1": 130, "symmetry": "B3u (∥ a)", "relative_intensity": 0, "raman_active": false, "kinetic_energy": "I 99%", "motion": "stretches Co–I symmetrically"}, {"frequency_cm-1": 131, "symmetry": "B2g", "relative_intensity": null, "raman_active": true, "kinetic_energy": "I 98%", "motion": "stretches Co–I symmetrically"}, {"frequency_cm-1": 131, "symmetry": "B1u (∥ c)", "relative_intensity": 0, "raman_active": false, "kinetic_energy": "I 98%", "motion": "stretches Co–I symmetrically"}, {"frequency_cm-1": 132, "symmetry": "Ag", "relative_intensity": null, "raman_active": true, "kinetic_energy": "I 98%", "motion": "stretches Co–I symmetrically"}, {"frequency_cm-1": 199, "symmetry": "Ag", "relative_intensity": null, "raman_active": true, "kinetic_energy": "Co 73%, I 27%", "motion": "stretches Co–I antisymmetrically"}, {"frequency_cm-1": 203, "symmetry": "B3u (∥ a)", "relative_intensity": 81, "raman_active": false, "kinetic_energy": "Co 74%, I 26%", "motion": "stretches Co–I antisymmetrically"}, {"frequency_cm-1": 203, "symmetry": "B2g", "relative_intensity": null, "raman_active": true, "kinetic_energy": "Co 73%, I 27%", "motion": "stretches Co–I antisymmetrically"}, {"frequency_cm-1": 203, "symmetry": "B1u (∥ c)", "relative_intensity": 58, "raman_active": false, "kinetic_energy": "Co 73%, I 27%", "motion": "stretches Co–I antisymmetrically"}, {"frequency_cm-1": 208, "symmetry": "Ag", "relative_intensity": null, "raman_active": true, "kinetic_energy": "Co 77%, I 23%", "motion": "stretches Co–I antisymmetrically"}, {"frequency_cm-1": 209, "symmetry": "B2g", "relative_intensity": null, "raman_active": true, "kinetic_energy": "Co 76%, I 24%", "motion": "stretches Co–I antisymmetrically"}, {"frequency_cm-1": 209, "symmetry": "B1g", "relative_intensity": null, "raman_active": true, "kinetic_energy": "Co 76%, I 24%", "motion": "stretches Co–I antisymmetrically"}, {"frequency_cm-1": 210, "symmetry": "Au", "relative_intensity": null, "raman_active": false, "kinetic_energy": "Co 76%, I 24%", "motion": "stretches Co–I antisymmetrically"}, {"frequency_cm-1": 210, "symmetry": "B1u (∥ c)", "relative_intensity": 28, "raman_active": false, "kinetic_energy": "Co 77%, I 23%", "motion": "stretches Co–I antisymmetrically"}, {"frequency_cm-1": 210, "symmetry": "B3g", "relative_intensity": null, "raman_active": true, "kinetic_energy": "Co 76%, I 24%", "motion": "stretches Co–I antisymmetrically"}, {"frequency_cm-1": 210, "symmetry": "B2u (∥ b)", "relative_intensity": 100, "raman_active": false, "kinetic_energy": "Co 76%, I 24%", "motion": "stretches Co–I antisymmetrically"}, {"frequency_cm-1": 213, "symmetry": "B3u (∥ a)", "relative_intensity": 15, "raman_active": false, "kinetic_energy": "Co 74%, I 25%", "motion": "stretches Co–I antisymmetrically"}]}, "ground_state": {"method": "r²SCAN+U+rVV10", "program": "dft", "energy_above_hull_meV_per_atom": 0, "magnetic_order": "antiferromagnetic"}, "notes_on_the_results": {"notes": ["The second strongest line, at 203 cm⁻¹, is 81% as strong as the strongest, so a small error could make them change places.", "The Born charges, as means over directions and each element's atoms, are 1.33 for Cs, 1.59 for Co and −1.06 for I. A line's dipole needn't follow from the mean Born charges, since their principal values run from −1.64 to −0.71 for I.", "The lowest vibration at Γ, at 9 cm⁻¹, is too near zero to tell whether the crystal would distort.", "The remaining notes are on the crystal's structure and ground state.", "The ground state's band edges weren't searched for again with spin–orbit coupling, so its gap with that may be too wide."]}, "run_times": {"this_property": ["r²SCAN+U+rVV10 finite-difference Γ-point phonons with their ground state (56 atoms, 8 k-points, spin-polarised): 1.9 h on 16 vCPUs (Intel Xeon).", "r²SCAN+U+rVV10 single point with Berry-phase polarisation, 43 runs (56 atoms, 12 k-points, spin-polarised): 80 s to 8.7 min each on 16 vCPUs (Intel Xeon), summing to 4.1 h.", "HSE06 single point (56 atoms, 2 k-points, spin-polarised): 4.0 h on 32 vCPUs (Intel Xeon).", "HSE06 DFPT permittivity and Born charges with their ground state (56 atoms, 2 k-points, further k-points of its own for the field's response, spin-polarised): 78 min on 32 vCPUs (Intel Xeon).", "Together these used 267 vCPU-hours."]}}